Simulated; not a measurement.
{"formula": "NiRhPdPt", "space_group": "I-4m2", "property": "Bader charges", "method": {"name": "r²SCAN, with Bader's analysis of the density", "program": "our DFT code", "known_error": "In our tests on over 100 crystals, our DFT code's and VASP's mean charges of an element differed by 0.01 e in the median, and by about 0.3 e at most, in perchlorates, where our DFT code's match a calculation with all the electrons."}, "notes": ["A Bader charge is not an oxidation state: in a salt it's usually smaller, and in an alloy it also counts how the atoms share the space.", "Our own script averages the atoms' charges, and gives any maximum of the density on a bond between two like atoms of a non-metal or metalloid to those atoms.", "Electrons between the atoms, as in an electride, count as an atom's unless the density has a maximum there.", "The values leave out spin–orbit coupling.", "The remaining notes are on the crystal's structure and ground state.", "The magnetic orders were compared without spin–orbit coupling, which is strong on Rh, and can change which is lowest.", "r²SCAN can give a metal moments that are too large, or that the real one lacks, and can choose the wrong order."], "values": {"mean_charges_e": {"Ni": 0.37, "Rh": 0.07, "Pd": -0.06, "Pt": -0.39}, "mean_basin_volumes_Å3": {"Ni": 10.5, "Rh": 14.2, "Pd": 14.1, "Pt": 16.6}}, "structure": {"cell": {"a": 3.807, "c": 7.65}, "sites": [["Ni", "2a", 0, 0, 0], ["Rh", "2b", 0, 0, 0.5], ["Pd", "2c", 0, 0.5, 0.25], ["Pt", "2d", 0, 0.5, 0.75]], "relaxed_in": "r²SCAN", "starting_structure": "a calculated one from the Alexandria database"}, "ground_state": {"method": "r²SCAN", "program": "our DFT code", "energy_above_hull_meV_per_atom": 62, "magnetic_order": "ferromagnetic"}, "run_times": {"this_property": ["Our DFT code, r²SCAN single point with Bader charges (4 atoms, 3,888 k-points, spin-polarised): 2.1 min on 4 vCPUs (AMD EPYC)."]}}